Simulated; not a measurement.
{"formula": "Sc3Se2", "space_group": "R-3m", "property": "magnetic ground state among collinear orders", "method": {"name": "r²SCAN", "program": "dft", "known_error": "On metals with no moment on V to Ni or in an f shell in our tests, it told rightly whether a magnet has a net moment or is an antiferromagnet in 4 of 7, gave moments to 7 of 18 that have no magnetic order, and made weak magnets' moments several times too large. Its competing phases and elements may have used one too. Put on one zero, their energies agreed within 0.13 meV per atom in nine of ten, but about one magnetic run in fifty ended in another state."}, "notes": ["The moments are spins alone, and a site's is that within a sphere whose radius is about 0.4 of its atom's shortest bond.", "A label such as Sc1 counts that element's sites, in the structure's order."], "caution": "Some of these results are doubtful; see the notes after them.", "values": {"magnetic_order": "ferromagnetic", "kind_of_order_is_decided_in_this_method": true, "net_moment_μB_per_formula_unit": 0.78, "magnetisation_T": 0.083, "site_moments_μB": {"Sc1": [-0.02, -0.09], "Sc2": [0.26, 0.15]}, "spin_polarisation_at_fermi_level_percent": -23, "list_of_orders": [{"order": "parallel spins (0.2 μB on only half of the Sc)", "energy_meV_per_magnetic_atom": -2.7}, {"order": "parallel spins (0.1 μB on Sc)", "energy_meV_per_magnetic_atom": 0}, {"order": "spins opposed in all of the Sc2–Sc2 pairs at 7.02 Å", "energy_meV_per_magnetic_atom": 1.9}, {"order": "no moments", "energy_meV_per_magnetic_atom": 3.9}]}, "structure": {"cell": {"a": 3.708, "c": 27.552}, "sites": [["Sc", "3a", 0, 0, 0], ["Sc", "6c", 0, 0, 0.212], ["Se", "6c", 0, 0, 0.3929]], "relaxed_in": "r²SCAN", "starting_structure": "a calculated one from the Alexandria database"}, "ground_state": {"method": "r²SCAN", "program": "dft", "energy_above_hull_meV_per_atom": 43}, "notes_on_the_results": {"notes": ["By their coarse meshes of k-points, the list's energies can be several meV off.", "The polarisation is averaged over about 0.1 eV, and is negative since it favours the minority spin.", "Another structure of this formula, one from Alexandria in space group Pnma, lies 23 meV per atom below the crystal.", "DFT often gives a metal weak moments that the real one lacks, so this one's may not be real.", "This is the lowest state found from nine collinear starts. The list's distances and energies, per magnetic atom, are from rougher runs with fewer k-points, on the structure relaxed from parallel spins. With the full k-points, and relaxed only where that promised a gain, the best other state lies 4.8 meV per magnetic atom higher. The atoms that count as magnetic here are 2/3 of the Sc."]}}